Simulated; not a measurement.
{"material": "amorphous Si₄₀N₃₅H₂₅ at 2.564 g/cm³", "nominal_atomic_percent": {"H": 25.0, "N": 35.0, "Si": 40.0}, "how_its_cells_were_made": "Learned potentials (NEPs) cooled 6 melts of about 120 atoms (starting temperature 3500 to 4000 K) at 7.7 to 130 K/ps, at the stated density. Of several coolings of each, the amorphous one of lowest energy was annealed by the learned potential PET-MAD. The amorphous ones were 1 from NEP89 and 5 from the NEP fitted to PBEsol. VASP, in r²SCAN+rVV10 without spin, then relaxed each glass's atoms at 0 K. Springs hindered gas molecules from forming while it was hot. The density is an input. So fast a quench leaves far more dangling bonds than a real film has, and the composition may really crystallise or unmix.", "cell": "Number 4 of 6. One cell's values scatter about the glass's.", "atoms_in_the_cell": {"H": 30, "N": 42, "Si": 48}, "structure": {"method": "A learned potential's quench, last relaxed in r²SCAN+rVV10 by our DFT code.", "cubic_cell_side_angstrom": 10.84, "positions_angstrom": {"H": [[5.73, 6.84, 9.82], [1.71, 9.96, 0.6], [7.15, 3.36, 10.81], [0.93, 0.85, 1.61], [10.55, 5.15, 1.91], [1.74, 5.73, 4.98], [8.18, 7.82, 5.75], [8.8, 8.26, 8.11], [0.4, 3.88, 4.24], [0.17, 7.96, 8.8], [1.92, 5.6, 0.16], [7.96, 6.17, 9.58], [9.99, 1.21, 8.73], [1.22, 10.75, 9.64], [5.97, 9.64, 10.78], [6.73, 3.41, 6.5], [6.47, 4.87, 0.5], [5.29, 0.77, 8.69], [0.94, 3.52, 0.83], [6.18, 4.58, 9.17], [9.91, 1.5, 1.77], [0.05, 5.62, 9.24], [2.52, 4.34, 3.71], [6.63, 6.86, 7.55], [1.13, 6.34, 3.25], [10.19, 6.89, 3.9], [0.97, 2.07, 3.71], [0.05, 1.45, 10.78], [10.83, 9.99, 9.83], [9.69, 3.2, 2.6]], "N": [[8.37, 10.2, 9.4], [2.58, 1.81, 10.47], [3.06, 2.28, 2.24], [2.64, 7.91, 10.04], [4.91, 4.17, 2.53], [4.7, 3.07, 7.79], [7.25, 9.86, 4.58], [1.7, 8.75, 4.35], [6.65, 9.4, 7.4], [2.09, 1.28, 7.73], [8.69, 0.23, 6.71], [4.35, 6.32, 0.83], [2.13, 3.89, 6.76], [5.2, 0.61, 3.42], [5.97, 1.01, 6.22], [4.34, 7.93, 7.82], [4.22, 5.46, 6.32], [9.79, 9.42, 3.76], [7.1, 2.78, 2.88], [0.52, 10.76, 5.71], [4.35, 3.7, 10.75], [2.66, 7.98, 1.96], [5.32, 1.29, 0.75], [7.71, 0.27, 2.1], [8.72, 3.81, 4.81], [4.15, 2.8, 4.97], [3.8, 6.59, 3.71], [3.8, 10.37, 9.63], [2.09, 9.43, 7.66], [10.63, 2.42, 6.4], [0.52, 3.26, 9.06], [7.49, 1.97, 8.56], [5.39, 8.57, 2.66], [7.81, 7.54, 3.06], [6.32, 5.11, 4.65], [10.64, 8.21, 6.32], [10.54, 5.13, 6.4], [9.17, 1.18, 4.27], [1.9, 6.69, 7.32], [3.73, 5.51, 9.02], [3.3, 0.08, 5.4], [5.72, 7.7, 5.29]], "Si": [[9.97, 4.39, 9.44], [10.28, 7.83, 0.8], [3.61, 3.42, 3.41], [8.66, 0.72, 8.35], [9.6, 9.87, 10.62], [8.69, 2.67, 3.54], [0.98, 8.1, 7.57], [1.01, 2.55, 10.55], [5.89, 1.76, 7.82], [9.51, 7.88, 3.02], [4.44, 10.04, 2.6], [2.62, 10.2, 3.92], [5.81, 7.98, 6.97], [7.49, 8.92, 8.83], [1.12, 2.71, 7.54], [1.74, 1.23, 2.78], [7.48, 4.47, 5.82], [8.89, 0.92, 0.89], [6.31, 1.31, 2.27], [7.13, 10.55, 6.16], [9.09, 5.33, 7.41], [8.5, 10.59, 3.6], [8.22, 2.69, 10.05], [3.82, 3.72, 6.42], [4.8, 10.5, 0.27], [5.07, 4.8, 0.97], [7.07, 7.12, 10.34], [6.5, 4.42, 3.09], [9.63, 5.58, 0.8], [3.84, 2.26, 0.68], [10.32, 3.8, 5.39], [3.33, 8.93, 8.81], [4.96, 6.18, 4.94], [4.76, 4.15, 9.14], [7.56, 6.26, 1.84], [9.99, 0.96, 5.8], [2.19, 7.31, 3.5], [0.17, 9.24, 4.98], [1.73, 8.49, 0.61], [3.11, 6.28, 10.44], [2.44, 0.59, 9.31], [3.55, 6.41, 7.6], [4.69, 1.11, 5.03], [2.04, 10.83, 6.6], [6.57, 8.41, 3.92], [4.24, 7.34, 2.19], [1.37, 5.4, 6.36], [9.16, 7.52, 6.8]]}}, "density": {"method": "It's an input.", "g_per_cm3": 2.56}, "pressure": {"method": "The static pressure at that density, in r²SCAN+rVV10 by our DFT code.", "known_error": "It was within 1.5 GPa of VASP's in 19 films. It depends on the quench, and isn't a prediction of a deposited film's stress.", "gpa": 2.5}, "thermal_conductivity": {"method": "Calculated by the harmonic theory of Allen and Feldman, in r²SCAN+rVV10 without spin, by our plane-wave PAW DFT code. That relaxed the cell's atoms again at its volume, to 0.003 eV/Å, and found its force constants by perturbation theory, at 500 eV and the k-point (¼, ¼, ¼). They were interpolated to 4×4×4 wavevectors, with the long-ranged forces of the Born charges. A mode's diffusivity sums its couplings to the others by the heat flux, and we gave that sum's delta function a Gaussian's standard deviation of 1.7 meV, which is four spacings of the lower half of the modes. The modes have Bose–Einstein statistics, and the structure is frozen at every temperature. Anharmonicity, the long free paths of sound waves, any electrons' heat and a film's interfaces are left out.", "known_error": "It failed its check, and can read far too low. For 17 films of silicon nitride, silicon and carbon at room temperature, it gave a median 0.7 of the measured value, and 0.4 to 1.0 for eight in ten. It told them apart no better than one constant does. Hydrogenated silicon came out at a third of the measured value, and a bulk diamond-like carbon at under a tenth. Three carbon films read 0.8 to 1.5 at room temperature, and 0.4 to 0.9 at 100 K.", "cautions": ["Some of these results are doubtful; see the notes after them."], "at_300_k_w_per_m_k": 1.06, "along_x_y_and_z_at_300_k_w_per_m_k": [0.972, 1.09, 1.13], "by_temperature_w_per_m_k": {"100 K": 0.437, "150 K": 0.669, "200 K": 0.84, "250 K": 0.967, "300 K": 1.06, "400 K": 1.2, "500 K": 1.28, "600 K": 1.33}, "notes_on_the_results": {"cautions": ["In this cell, halving or doubling the Gaussian changes the value at 100 K by 12%."]}}, "dielectric_response": {"method": "Perturbation theory in r²SCAN+rVV10 by our DFT code, on a shifted 2×2×2 mesh, with the ions' part from the harmonic modes at Γ. One soft mode can dominate that part in a cell.", "known_error": "These weren't checked against measurements, and defect levels in a quenched cell's gap can inflate them. In 16 cells the electronic constant was a median 7% above that of a method in VASP, and the static one 11%.", "electronic_dielectric_constant": 5.0, "static_dielectric_constant": 8.45, "mean_born_charges_e": {"H": -0.52, "N": -2.65, "Si": 2.64}}, "run_times": ["r²SCAN+rVV10 relaxation, perturbation theory with a field and Allen–Feldman sums in our DFT code (120 atoms): 807 s on 16 vCPUs (AMD EPYC)."]}